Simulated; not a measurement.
{"formula": "Eu2GeS4", "space_group": "P2_1", "property": "magnetic ground state among collinear orders", "method": {"name": "r²SCAN", "program": "dft", "known_error": "On compounds whose moments are Eu's in our tests, it told rightly whether a magnet has a net moment or is an antiferromagnet in 40 of 65, gave a net moment to 25 of the 51 antiferromagnets, and gave moments to all 6 that have no magnetic order. Its competing phases and elements may have used one too. Put on one zero, their energies agreed within 0.13 meV per atom in nine of ten, but about one magnetic run in fifty ended in another state."}, "notes": ["The moments are spins alone, and a site's is that within a sphere whose radius is about 0.4 of its atom's shortest bond.", "A label such as Eu1 counts that element's sites, in the structure's order.", "r²SCAN can make the volume of a compound of divalent Eu 5% too small.", "r²SCAN puts europium's filled 4f states too high, so the real gap may be much wider than r²SCAN's."], "caution": "Some of these results are doubtful; see the notes after them.", "structure": {"cell": {"a": 6.646, "b": 6.793, "c": 8.025, "beta": 107.98}, "sites": [["Eu", "2a", 0.2161, 0, 0.0519], ["Eu", "2a", 0.2605, 0.9899, 0.5655], ["Ge", "2a", 0.2344, 0.53, 0.8035], ["S", "2a", 0.011, 0.2647, 0.264], ["S", "2a", 0.0302, 0.2644, 0.7487], ["S", "2a", 0.4155, 0.5763, 0.0826], ["S", "2a", 0.4298, 0.5639, 0.6256]], "relaxed_in": "r²SCAN", "starting_structure": "a calculated one from the Materials Project"}, "values": {"magnetic_order": "ferromagnetic", "kind_of_order_is_decided_in_this_method": true, "net_moment_μB_per_formula_unit": 14.0, "magnetisation_T": 0.95, "site_moments_μB": {"Eu1": 6.84, "Eu2": 6.86}, "list_of_orders": [{"order": "parallel spins", "energy_meV_per_magnetic_atom": 0}, {"order": "spins opposed in none of the Eu1–Eu2 pairs at 4.00 Å, half of the Eu1–Eu1 pairs at 4.36 Å, half of the Eu2–Eu2 pairs at 4.98 Å, half of the Eu1–Eu2 pairs at 6.00 Å, half at 6.04 Å and half at 6.07 Å", "energy_meV_per_magnetic_atom": 1.8}, {"order": "spins opposed in none of the Eu1–Eu2 pairs at 4.00 Å, all of the Eu1–Eu1 pairs at 4.36 Å, none of the Eu2–Eu2 pairs at 4.98 Å, all of the Eu1–Eu2 pairs at 6.00 Å, all at 6.04 Å and all at 6.07 Å", "energy_meV_per_magnetic_atom": 2.3}]}, "ground_state": {"method": "r²SCAN", "program": "dft", "energy_above_hull_meV_per_atom": 0}, "notes_on_the_results": {"notes": ["By their coarse meshes of k-points, the list's energies can be several meV off.", "The pairs that S bridges at over 140° are Eu–S–Eu at 6.00 to 6.12 Å (166 to 174°).", "This is the lowest state found from 19 collinear starts. The list's distances and energies, per Eu, are from rougher runs with fewer k-points, on the structure relaxed from parallel spins. With the full k-points, and relaxed only where that promised a gain, the best other state lies 1.8 meV per Eu higher. The list leaves out further states, from +3.0 up."]}}